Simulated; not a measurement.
{"material": "amorphous Ge₃₃Sb₂₀Se₄₇", "family": "infrared chalcogenide glasses", "design": {"base": "Se", "second": "Sb", "second_percent": 20, "third": "Ge", "third_percent": 33, "fourth": null, "fourth_percent": 0}, "nominal_atomic_percent": {"Ge": 33.0, "Sb": 20.0, "Se": 47.0}, "method": "One cell of this glass, which learned potentials quenched from the melt and DFT then relaxed. One cell's values scatter about the glass's. The melts were cooled under a load, which was chosen to bring six trial glasses near their measured densities. So fast a quench leaves more disorder than a real glass has, and the composition may really crystallise or unmix. VASP then calculated the cells in r²SCAN+rVV10 at one k-point, without spin. A cell counts as relaxed if no force is over 0.15 eV/Å. A learned potential proposes how the ions follow a strain or a field, and directions in which it slides are pinned. That can leave one cell's modulus a fifth too high. The moduli are Voigt's averages, an upper bound. Neighbours are counted within 0.4 Å of the sum of their covalent radii but not across four-membered rings, and their means are over the atoms. The mean bond length averages each kind of bond's median. The formation energy is from the elements' crystals and molecules, whose runs had their own cutoff and k-meshes, with no correction. The electrons' responses are plain r²SCAN's. The spectrum is of independent electrons on a finer mesh, with the empty bands raised by HSE06's shift. Tauc's line is fitted where α is 100,000 to 400,000 per cm. The index is at 1550 nm, from that spectrum alone. The index leaves out the defects' absorption, below the Tauc gap or under 0.25 eV in r²SCAN. A nearly gapless cell's index can be a fifth from the others'.", "check_against_measurements": {"summary": "Against measurements on chalcogenide films and glasses, this method's mean error, and its root-mean-square error in a change, were: density 3% low and 4% (32 cases, and 1 with no value); Young's modulus 14% low and 20% (32 cases); index 7% high and 11% (18 cases); dielectric constant κ 4% high and 24% (8 cases, and 2 with no value); Tauc gap 22% low and 29% (27 cases). Over amorphous materials of all sorts, they were 1% high and 2% for 50 bond lengths, and 1% high and 13% for 53 coordination numbers. Between like materials the Tauc gap did no better than predicting no change. There were too few cases to judge dielectric constant κ. No formation energy or thermal conductivity was compared.", "properties": {"density": {"bar": "met", "least_change_taken_as_resolved": "10%"}, "Young's modulus": {"bar": "missed, with an error in a change of 20%, against a bar of 13% and 44% for predicting no change", "least_change_taken_as_resolved": "22%"}, "refractive index": {"bar": "missed, with an error in a change of 11%, against a bar of 3.5% and 22% for predicting no change", "least_change_taken_as_resolved": "13%"}, "mean bond length": {"bar": "missed, with an error in a change of 2.7% among films, against a bar of 2% and 22% for predicting no change", "least_change_taken_as_resolved": "4%"}, "mean coordination number": {"bar": "missed, with an error in a change of 13% (15% among films), against a bar of 10% and 69% for predicting no change", "least_change_taken_as_resolved": "17%"}}, "failed": {"Tauc gap, between like materials": "an error in a change of 29%, against a bar of 9% and 24% for predicting no change"}}, "atoms_in_the_cell": {"Ge": 33, "Sb": 20, "Se": 47}, "density_g_per_cm3": 5.109, "youngs_modulus_gpa": 28.882, "mean_coordination": 2.92, "mean_bond_length_angstrom": 2.581, "formation_energy_ev_per_atom": -0.097, "static_dielectric_constant": 25.85, "refractive_index": 3.828, "tauc_gap_ev": 0.817, "bulk_modulus_gpa": 22.009, "shear_modulus_gpa": 11.271, "electronic_dielectric_constant": 12.468, "hse06_gap_between_levels_at_gamma_ev": 1.168, "failures": [], "structure_from_the_learned_potential": {"cubic_cell_side_angstrom": 14.011, "positions_angstrom": {"Ge": [[3.113, 12.405, 12.136], [11.985, 9.841, 4.51], [11.102, 9.281, 10.518], [12.874, 5.418, 6.634], [2.798, 2.934, 1.331], [0.22, 11.812, 2.881], [0.382, 4.487, 8.367], [11.284, 6.883, 7.881], [7.718, 3.791, 10.321], [13.085, 10.916, 11.126], [1.537, 10.754, 11.074], [7.518, 4.926, 13.477], [3.42, 8.914, 13.882], [3.849, 8.887, 9.742], [7.345, 8.393, 8.49], [10.686, 5.889, 0.222], [9.209, 7.844, 6.889], [4.383, 3.555, 11.222], [5.018, 11.889, 5.086], [9.192, 3.584, 3.095], [0.497, 12.75, 0.529], [5.622, 9.081, 11.752], [7.804, 12.175, 8.519], [3.038, 4.0, 3.593], [0.33, 1.659, 3.695], [3.043, 12.247, 7.367], [11.206, 11.494, 7.425], [13.158, 7.495, 1.4], [3.332, 4.511, 13.463], [3.69, 0.918, 12.27], [1.684, 7.335, 1.112], [0.047, 13.922, 12.172], [1.251, 13.47, 4.326]], "Sb": [[6.155, 1.752, 2.997], [6.829, 0.226, 10.104], [3.916, 1.261, 6.135], [10.362, 1.168, 8.12], [11.838, 1.454, 4.518], [9.731, 13.498, 1.762], [6.214, 12.246, 0.549], [10.662, 12.943, 13.101], [12.548, 4.976, 11.141], [0.23, 9.098, 5.773], [1.408, 1.218, 9.092], [11.015, 2.117, 1.789], [5.24, 3.565, 4.998], [7.648, 9.762, 2.743], [8.522, 3.201, 7.168], [10.044, 6.067, 3.675], [5.767, 6.17, 8.065], [5.385, 6.724, 2.615], [8.475, 1.625, 4.714], [2.683, 6.62, 3.552]], "Se": [[11.321, 3.897, 5.638], [1.343, 3.239, 5.105], [4.854, 6.336, 0.04], [7.87, 8.793, 10.77], [9.915, 4.058, 13.003], [7.92, 6.636, 5.309], [9.949, 11.359, 9.536], [3.551, 13.746, 9.292], [2.168, 8.478, 11.667], [6.547, 2.815, 12.341], [0.776, 13.037, 6.636], [3.803, 0.858, 0.715], [12.288, 5.242, 1.882], [1.407, 1.933, 11.707], [5.423, 11.625, 11.729], [12.734, 11.232, 13.558], [5.098, 9.294, 2.701], [10.438, 5.949, 9.889], [12.446, 8.894, 8.417], [12.823, 2.971, 9.373], [2.578, 3.524, 8.429], [7.028, 12.223, 3.352], [7.155, 3.919, 1.827], [0.474, 2.362, 1.416], [12.059, 7.533, 13.188], [12.066, 1.09, 12.808], [9.257, 13.135, 6.774], [9.296, 0.963, 10.473], [2.571, 11.422, 0.345], [11.576, 9.098, 2.289], [6.365, 2.395, 8.561], [1.205, 5.573, 13.526], [12.088, 12.194, 3.986], [6.066, 13.78, 6.327], [6.392, 10.45, 7.599], [8.85, 6.884, 1.375], [1.383, 9.783, 3.55], [13.252, 13.042, 9.96], [7.805, 0.248, 0.096], [2.049, 10.318, 8.747], [9.84, 9.924, 5.751], [0.468, 6.224, 9.951], [3.425, 7.24, 8.044], [7.939, 10.326, 0.2], [5.863, 5.675, 10.618], [3.592, 13.779, 3.922], [13.629, 6.721, 4.812]]}}, "structure_relaxed_by_dft": {"cubic_cell_side_angstrom": 14.056, "positions_angstrom": {"Ge": [[3.071, 12.498, 12.201], [11.95, 9.824, 4.565], [11.146, 9.155, 10.521], [13.223, 5.105, 6.671], [2.809, 3.034, 1.36], [0.064, 11.779, 2.866], [1.503, 5.673, 7.899], [11.486, 6.677, 7.836], [7.791, 3.685, 10.347], [13.166, 10.878, 11.089], [1.598, 10.761, 11.142], [7.499, 4.829, 13.5], [3.477, 8.963, 14.008], [4.167, 9.154, 9.78], [7.565, 8.333, 8.634], [10.669, 5.923, 0.116], [9.349, 7.672, 6.931], [4.404, 3.65, 11.282], [4.55, 11.902, 5.531], [9.129, 3.488, 3.023], [0.38, 12.904, 0.506], [5.945, 9.358, 12.335], [7.931, 12.178, 8.537], [3.017, 4.002, 3.652], [0.264, 1.665, 3.69], [2.831, 12.449, 7.5], [11.242, 11.433, 7.517], [13.109, 7.555, 1.402], [3.329, 4.656, 13.545], [3.617, 1.024, 12.218], [1.625, 7.422, 1.179], [0.058, 13.964, 12.102], [1.121, 13.472, 4.312]], "Sb": [[6.049, 1.72, 3.093], [6.865, 0.198, 10.046], [3.903, 1.336, 6.265], [10.546, 1.094, 8.149], [11.804, 1.563, 4.553], [9.814, 13.495, 1.823], [6.172, 12.411, 0.716], [10.688, 12.978, 13.142], [12.724, 4.646, 10.832], [0.162, 8.93, 5.726], [1.308, 1.64, 9.026], [11.073, 2.076, 1.765], [5.229, 3.618, 5.06], [7.541, 9.692, 2.735], [8.719, 3.169, 7.088], [9.997, 5.99, 3.592], [5.928, 6.162, 8.149], [5.27, 6.689, 2.744], [8.439, 1.519, 4.698], [2.519, 6.599, 3.641]], "Se": [[11.257, 3.983, 5.482], [1.371, 3.109, 5.223], [4.85, 6.514, 0.122], [8.048, 8.586, 10.946], [9.864, 4.062, 12.98], [7.894, 6.65, 5.319], [9.975, 11.385, 9.685], [3.461, 13.891, 9.339], [2.4, 8.533, 11.713], [6.545, 2.703, 12.322], [0.641, 13.195, 6.656], [3.719, 0.934, 0.665], [12.231, 5.261, 1.823], [1.291, 2.05, 11.676], [5.447, 11.786, 11.785], [12.733, 11.277, 13.521], [5.007, 9.264, 2.927], [10.582, 5.925, 9.922], [12.522, 8.783, 8.46], [12.789, 3.049, 8.815], [2.903, 3.668, 8.422], [7.018, 12.146, 3.287], [7.043, 3.849, 1.816], [0.453, 2.51, 1.456], [12.081, 7.565, 13.197], [12.095, 1.07, 12.769], [9.313, 13.104, 6.758], [9.314, 1.04, 10.476], [2.433, 11.494, 0.333], [11.521, 9.142, 2.312], [6.478, 2.336, 8.48], [1.178, 5.696, 13.574], [12.034, 12.191, 4.17], [6.007, 13.734, 6.356], [6.522, 10.351, 7.763], [8.797, 6.858, 1.249], [1.355, 9.81, 3.576], [13.28, 13.018, 9.946], [7.854, 0.294, 0.258], [2.128, 10.382, 8.767], [9.848, 9.843, 5.858], [0.68, 6.101, 10.158], [3.7, 7.483, 7.965], [7.709, 10.325, 0.101], [5.935, 5.701, 10.726], [3.487, 13.749, 4.055], [13.467, 6.686, 4.697]]}}, "run_times": ["melt and quench on a learned NEP in LAMMPS, and an anneal on PET-MAD-S 1.6, 6 runs (100 atoms): 864 to 956 s each on 4 vCPUs (Intel Xeon).", "r²SCAN+rVV10 relaxation in VASP, 6 runs (100 atoms): 684 to 1,559 s each on 16 vCPUs (AMD EPYC).", "r²SCAN response to a field in VASP, 4 runs (100 atoms): 1,944 to 3,808 s each on 16 vCPUs (AMD EPYC).", "r²SCAN+rVV10 force constants in VASP, 4 runs (100 atoms): 450 to 695 s each on 16 vCPUs (AMD EPYC, Intel Xeon).", "r²SCAN+rVV10 elastic constants in VASP, 6 runs (100 atoms): 667 to 1,242 s each on 16 vCPUs (AMD EPYC, Intel Xeon).", "HSE06 levels in VASP, 4 runs (100 atoms): 142 to 264 s each on 16 vCPUs (AMD EPYC, Intel Xeon).", "r²SCAN optical spectrum in VASP, 4 runs (100 atoms): 321 to 595 s each on 16 vCPUs (AMD EPYC, Intel Xeon)."]}